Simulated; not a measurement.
{"formula": "MnScF7", "space_group": "P2_1", "property": "orbital make-up of the electronic states", "method": {"name": "r²SCAN+U (U = 1.7 eV on Mn), with Löwdin's projections of the states", "program": "our DFT code", "known_error": "In our tests on eleven compounds of Cr to Ni, VASP's U, which acts on other orbitals than our DFT code's, gave the d states 1 to 9 points more of the valence edge, in one made the lowest empty state another band's, and moved the d states' centre up by up to 0.4 eV and the anion's p down by up to 0.6 in the five where those were compared, while another choice of orbitals often changes a share by 10 to 60% of itself."}, "notes": ["Our DFT code projects the states on free atoms' orbitals, made orthogonal by Löwdin's method, and our own script averages over energy, so counts and shares are approximate.", "A shell's centre is the mean energy of the middle 80% of its filled states, over all its element's atoms, and its marks are the means around their 10% and 90% points. Its count includes its share of the bonds, so a formally empty shell has one too.", "What a shell has below the lowest energy that is counted, as in the 2s bands of N, O and F, is left out, so its count can be short.", "Energies are from the valence-band top, and states are counted down to −12 eV. A shell may have gaps between its marks, so its centre is a mean and needn't be a level. Weight in a distant band can pull a mark far out, and the centre too.", "The U lowers the filled states of the shell that it acts on and raises the empty ones, so these figures depend on its size.", "The shares of the highest filled and the lowest empty state are means over any states that are degenerate with them. Those within 0.3 eV can differ, since a flatter band nearby can outweigh that state.", "The rest of the states lies in shells that aren't named, such as most elements' outer s, or in no orbital, as between the atoms. Most metals' empty p shells aren't projected on, so their neighbours' counts and shares take in part of that weight.", "The d shell of Sc is wide enough to take in part of the neighbours' states, so its weight in the filled states can be too high.", "The remaining notes are on the crystal's structure and ground state.", "In our tests on five chlorides and bromides, the gap in r²SCAN with a U was up to 1.5 eV too narrow. We have tested no fluoride, whose gap may be several eV too narrow.", "r²SCAN+U can choose the wrong magnetic order, or give one to a crystal that really has none."], "structure": {"cell": {"a": 5.523, "b": 5.192, "c": 7.9, "beta": 107.87}, "sites": [["Mn", "2a", 0.1562, 0, 0.2721], ["Sc", "2a", 0.3765, 0.0069, 0.7981], ["F", "2a", 0.0812, 0.9878, 0.0411], ["F", "2a", 0.036, 0.214, 0.731], ["F", "2a", 0.1217, 0.6986, 0.7435], ["F", "2a", 0.2297, 0.001, 0.5146], ["F", "2a", 0.3514, 0.2863, 0.2848], ["F", "2a", 0.432, 0.7968, 0.2992], ["F", "2a", 0.4687, 0.2759, 0.9921]], "relaxed_in": "r²SCAN+U (U = 1.7 eV on Mn)", "starting_structure": "a guess, made by putting other elements into another crystal's structure, and relaxing or resizing it with learned potentials"}, "values": {"filled_shells": {"Mn 3d": {"electrons_per_atom": 4.5, "centre_eV": -3.84, "lower_mark_eV": -5.1, "upper_mark_eV": -0.6}, "Sc 3d": {"electrons_per_atom": 0.9, "centre_eV": -3.23, "lower_mark_eV": -4.8, "upper_mark_eV": -1.6}, "F 2p": {"electrons_per_atom": 5.5, "centre_eV": -2.3, "lower_mark_eV": -4.6, "upper_mark_eV": -0.7}}, "shares_within_0.3_eV_of_the_valence_band_top_percent": {"F 2p": 78, "Mn 3d": 21, "the rest": 1}, "shares_within_0.3_eV_of_the_conduction_band_bottom_percent": {"Mn 3d": 60, "F 2p": 30, "Sc 3d": 5, "the rest": 5}, "shares_of_the_highest_filled_state_percent": {"F 2p": 80, "Mn 3d": 20, "the rest": 1}, "shares_of_the_lowest_empty_state_percent": {"Mn 3d": 61, "F 2p": 29, "Sc 3d": 4, "the rest": 5}}, "ground_state": {"method": "r²SCAN+U", "program": "our DFT code", "energy_above_hull_meV_per_atom": 0, "magnetic_order": "antiferromagnetic"}, "run_times": {"this_property": ["Our DFT code, r²SCAN+U single point with density of states (36 atoms, 60 k-points, 528-point k-mesh for the density of states, spin-polarised): 5.5 min on 16 vCPUs (AMD EPYC)."]}}